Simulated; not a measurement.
{"formula": "MnIn(BF4)F2", "space_group": "C2", "property": "magnetocrystalline anisotropy and orbital moments", "method": {"name": "r²SCAN with spin–orbit coupling, in the projected form, by second variation", "program": "dft", "known_error": "On insulators with first-row d³ or high-spin d⁵ ions in our tests, it missed the measured anisotropy by up to 0.35 meV per magnetic atom. On eight of those in the DFT code, second variation missed by up to 0.13 meV, which was half of that crystal's measured value, and gave the wrong sign for one with a tiny anisotropy. r²SCAN has no unique form for spins that can tilt. On 60 random magnets with small cells, in the DFT code but with older PAW data and coarser k-meshes, the spin–orbit part in its multicollinear form, which we trust less, differed from the projected form's by a median of 21%, and had the other sign for 6. In the projected form, second variation came within 10% of self-consistent runs for 56 of the 58 of those that had both."}, "notes": ["These values belong to the calculated collinear order, which may well not be the real one, and another order would have others.", "The anisotropy is for 0 K, and includes the dipolar energy.", "An element's sites are numbered as they come in the structure.", "The remaining notes are on the crystal's structure and ground state.", "In our tests on five chlorides and bromides, the gap in r²SCAN with a U was up to 1.5 eV too narrow. We have tested no fluoride, whose gap may be several eV too narrow.", "r²SCAN+U can choose the wrong magnetic order, or give one to a crystal that really has none."], "caution": "Some of these results are doubtful; see the notes after them.", "structure": {"cell": {"a": 5.193, "b": 9.758, "c": 6.492, "beta": 103.93}, "sites": [["Mn", "2a", 0, 0, 0], ["In", "2b", 0, 0.6518, 0.5], ["B", "2a", 0, 0.3004, 0], ["F", "4c", 0.1141, 0.214, 0.8731], ["F", "4c", 0.1992, 0.3829, 0.1244], ["F", "4c", 0.2428, 0.4958, 0.7261]], "relaxed_in": "r²SCAN+U (U = 1.7 eV on Mn)", "starting_structure": "a calculated one from the Alexandria database"}, "values": {"anisotropy_constant_MJ_per_m3": 0.0007, "anisotropy_energy_meV_per_magnetic_atom": 0.0007, "easy_axis": "b", "hard_axis": "[0.53 0 1]", "direction_is_clear_of_the_known_error": false, "spin_magnetisation_T": 0.36}, "ground_state": {"method": "r²SCAN+U", "program": "dft", "energy_above_hull_meV_per_atom": 120, "magnetic_order": "ferromagnetic", "kind_of_order_is_decided_in_this_method": false}, "notes_on_the_results": {"notes": ["Spin–orbit coupling is added to the collinear state by second variation. In r²SCAN the spin moments within atomic spheres are Mn 4.04, F3 0.04 μB. This calculation leaves out the U, so its moments and gap differ from the ground state's. Without spin–orbit coupling, and on a rough k-mesh, the gap is about 3.5 eV.", "The easiest direction comes out as b. Spins along [1 0 −0.17] cost 0.0007 meV per magnetic atom more, and along [0.53 0 1], the hardest, 0.0124. The barrier between the first two is K = 0.0007 MJ/m³, to within about 0.0004 from the k-points and their smearing. K is too near its error, so which direction is easier isn't settled.", "In meV per magnetic atom, the energy along [1 0 −0.17] less that along b is made of +0.0066 from spin–orbit coupling in second variation and −0.0059 from the dipolar fields between the atoms (without a sample's shape). Half the change in each element's spin–orbit energy is Mn −0.0021, In +0.0054, B +0.0000, F +0.0031. That splits what two elements cause together equally between them, and would add up to the first part if second order were exact.", "Orbital moments projected on orthogonalised (Löwdin) atomic orbitals are all under 0.002 μB.", "The anisotropy field 2|K|/M would be 0.0047 T and the hardness 0.08, but no field, magnetic hardness or energy product is given as a value, since K's sign isn't settled.", "The dipolar part is summed over the spin density of the run without spin–orbit coupling. It leaves out each atom's field on itself, taking an atom to be all the points that lie nearest to it. With touching spheres as the atoms, it would be +0.0008 meV per magnetic atom, in place of −0.0059.", "In its projected form, r²SCAN sees the spin density only along the direction that is being tested, so a tilt of the spins away from that direction has no exchange field.", "The finest k-mesh has 640 points, with a smearing of 0.05 eV. The directions are compared by their free energies at that smearing. The PAW data and the cutoff, of 627 eV, are the defaults of the DFT code.", "The remaining notes are on the crystal's structure and ground state.", "The magnetic order is undecided, since the lowest states are too close to rank with confidence.", "The gap depends on the order: in r²SCAN+U and on the same k-points, another state, with opposed spins and no net moment, has a gap that is 0.08 eV wider."]}, "run_times": {"this_property": ["r²SCAN single point (9 atoms, 80 k-points, spin-polarised): 16 s on 4 vCPUs (Intel Xeon).", "NumPy and SciPy, dipolar sum over the spin density: 5 s on 4 vCPUs (Intel Xeon).", "r²SCAN single point with force-theorem magnetic anisotropy, continued from the converged state (9 atoms, 80 k-points, 640-point k-mesh for the non-self-consistent bands, spin-polarised): 2.4 min on 4 vCPUs (Intel Xeon).", "Together these used 11 vCPU-minutes."]}}